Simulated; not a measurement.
{"formula": "Cr4Ga", "space_group": "I4/m", "property": "magnetic ground state among collinear orders", "method": {"name": "r²SCAN", "program": "dft", "known_error": "On metals of V to Ni other than oxides and halides in our tests, it told rightly whether a magnet has a net moment or is an antiferromagnet in 82 of 96, made strong magnets' net moments 14% too large on average, and gave moments to 13 of 22 that have no magnetic order. Its competing phases and elements may have used any of our builds. Put on one zero, their energies agreed within 0.13 meV per atom in nine of ten, but about one magnetic run in fifty ended in another state."}, "notes": ["The moments are spins alone, and a site's is that within a sphere whose radius is about 0.4 of its atom's shortest bond.", "Plain r²SCAN's moments in the antiferromagnetic metals that we tested were about right where the measured ones are large, but 1 to 2 μB too high where those are about 2 μB or less. Plain r²SCAN also gives moments, small or large, to many metals that have no magnetic order.", "r²SCAN's large moments on Cr made several metals' volumes over 5% too large in our tests."], "caution": "Some of these results are doubtful; see the notes after them.", "values": {"magnetic_order": "antiferromagnetic", "kind_of_order_is_decided_in_this_method": true, "net_moment_μB_per_formula_unit": 0.0, "site_moments_μB": {"Cr": [2.55, -2.55], "Ga": [0.06, -0.06]}, "list_of_orders": [{"order": "the ground state's order (spins opposed in all of the Cr–Cr pairs at 2.56 Å and none at 2.93 Å)", "energy_meV_per_magnetic_atom": -498}, {"order": "spins opposed in 2/3 of the Cr–Cr pairs at 2.56 Å and none at 2.93 Å", "energy_meV_per_magnetic_atom": -102}, {"order": "spins opposed in 2/3 of the Cr–Cr pairs at 2.56 Å and all at 2.93 Å", "energy_meV_per_magnetic_atom": -93}, {"order": "spins opposed in half of the Cr–Cr pairs at 2.56 Å and half at 2.93 Å", "energy_meV_per_magnetic_atom": -57}, {"order": "no moments", "energy_meV_per_magnetic_atom": 0}]}, "structure": {"cell": {"a": 6.649, "c": 2.999}, "sites": [["Cr", "8h", 0.1946, 0.3961, 0], ["Ga", "2a", 0, 0, 0]], "relaxed_in": "r²SCAN", "starting_structure": "a calculated one from the Alexandria database"}, "ground_state": {"method": "r²SCAN", "program": "dft", "energy_above_hull_meV_per_atom": 0}, "notes_on_the_results": {"notes": ["By their coarse meshes of k-points, the list's energies can be several meV off.", "Spins are opposed in all of the Cr–Cr pairs at 2.56 Å and in none at 2.93 Å. The spins form alternating (001) layers, 1.5 Å apart.", "This is the lowest state found from 23 collinear starts. The list's distances and energies, per Cr, are from rougher runs with fewer k-points, on one structure close to the final one. With the two compared states relaxed and with the full k-points, this state lies 317 meV per Cr below the state without moments."]}}